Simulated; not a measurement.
{"series": "A free film of a compound in the phase polar orthorhombic (Pca2₁) with (100) faces, 6 layers of cations thick, in a 1×2 cell, at its crystal's own lattice, bare, doped with 1 × (1 Ta for the host's cation and 1 N for O) in the cell", "what_changes": "the compound", "about": "These values are gathered from the members' own records, and the series may have further members that aren't given here. A pair of members is compared in the methods that have both. The methods disagree on it if two put it in opposite orders, each by more than any stated margin, and it's otherwise too close to tell if one is within that margin. Signs are counted likewise. A percentage is null where the mean size is within the margin. Agreement between methods doesn't show that they're right.", "quantities": [{"quantity": "the segregation energy from the middle to the top layer, in eV for each atom of the first-named dopant", "methods_and_checks": ["Single points, in VASP unless another code is named, on r²SCAN+rVV10 structures that the learned potential PET-MAD searched, at 0 K with static nuclei. One-shot HSE06 is HSE06's energy and levels on r²SCAN+rVV10's orbitals, without self-consistency. Each member is in the lowest form that was found to keep its phase and its dopants' depth, and their sites in those needn't be alike. r²SCAN+rVV10's segregation energies, against 4 estimated from annealed surfaces (Y in ZrO2 and Al2O3, Ca in MgO and Mg in Al2O3): 143% off on average (our mark is 50%), and 3 are too large in size; 4 of 4 have the right sign. This missed our marks. Their trends across dopants, and the solution energies, are unchecked. A search with twice the effort, from another seed, found a lower form, by over 0.05 eV a cell, in 3 of 35 of the dopants' depths that keep their phase. The largest gain was 1.05 eV a cell, or 70% of their mean solution energy."], "members": [{"member": "HfO2", "note": "Its record lists doubts.", "r²SCAN+rVV10": -0.753, "r²SCAN": -0.72, "PBEsol": -0.704, "LDA": -0.761, "one-shot HSE06": -0.672}, {"member": "ZrO2", "note": "Its record lists doubts.", "r²SCAN+rVV10": -0.566, "r²SCAN": -0.544, "PBEsol": -0.569, "LDA": -0.641, "one-shot HSE06": -0.536}, {"member": "Hf0.5Zr0.5O2", "note": "Its record lists doubts.", "r²SCAN+rVV10": -0.7, "r²SCAN": -0.694, "PBEsol": -0.649, "LDA": -0.675, "one-shot HSE06": -0.683}], "agreement": {"margin": 0.03, "all methods": {"on_each_member's_sign": {"agree": 3, "disagree": 0}, "on_each_pair's_order": {"agree": 2, "disagree": 0, "too_close_to_tell": 1}}, "r²SCAN against r²SCAN+rVV10": {"on_each_member's_sign": {"agree": 3, "disagree": 0}, "on_each_pair's_order": {"agree": 2, "disagree": 0, "too_close_to_tell": 1}, "mean_difference": 0.0203, "mean_absolute_difference_as_percent_of_the_mean_size": 3.0, "mean_absolute_difference_in_changes_between_members_as_percent_of_their_mean_size": 14.4}, "PBEsol against r²SCAN+rVV10": {"on_each_member's_sign": {"agree": 3, "disagree": 0}, "on_each_pair's_order": {"agree": 3, "disagree": 0}, "mean_difference": 0.0323, "mean_absolute_difference_as_percent_of_the_mean_size": 5.1, "mean_absolute_difference_in_changes_between_members_as_percent_of_their_mean_size": 28.9}, "LDA against r²SCAN+rVV10": {"on_each_member's_sign": {"agree": 3, "disagree": 0}, "on_each_pair's_order": {"agree": 3, "disagree": 0}, "mean_difference": -0.0193, "mean_absolute_difference_as_percent_of_the_mean_size": 5.3, "mean_absolute_difference_in_changes_between_members_as_percent_of_their_mean_size": 53.5}, "one-shot HSE06 against r²SCAN+rVV10": {"on_each_member's_sign": {"agree": 3, "disagree": 0}, "on_each_pair's_order": {"agree": 2, "disagree": 0, "too_close_to_tell": 1}, "mean_difference": 0.0427, "mean_absolute_difference_as_percent_of_the_mean_size": 6.3, "mean_absolute_difference_in_changes_between_members_as_percent_of_their_mean_size": 34.2}}}, {"quantity": "the segregation energy from the middle to the second layer, in eV for each atom of the first-named dopant", "methods_and_checks": ["Single points, in VASP unless another code is named, on r²SCAN+rVV10 structures that the learned potential PET-MAD searched, at 0 K with static nuclei. One-shot HSE06 is HSE06's energy and levels on r²SCAN+rVV10's orbitals, without self-consistency. Each member is in the lowest form that was found to keep its phase and its dopants' depth, and their sites in those needn't be alike. r²SCAN+rVV10's segregation energies, against 4 estimated from annealed surfaces (Y in ZrO2 and Al2O3, Ca in MgO and Mg in Al2O3): 143% off on average (our mark is 50%), and 3 are too large in size; 4 of 4 have the right sign. This missed our marks. Their trends across dopants, and the solution energies, are unchecked. A search with twice the effort, from another seed, found a lower form, by over 0.05 eV a cell, in 3 of 35 of the dopants' depths that keep their phase. The largest gain was 1.05 eV a cell, or 70% of their mean solution energy."], "members": [{"member": "HfO2", "note": "Its record lists doubts.", "r²SCAN+rVV10": -0.201, "r²SCAN": -0.183, "PBEsol": -0.187, "LDA": -0.21, "one-shot HSE06": -0.163}, {"member": "ZrO2", "note": "Its record lists doubts.", "r²SCAN+rVV10": -0.152, "r²SCAN": -0.144, "PBEsol": -0.148, "LDA": -0.162, "one-shot HSE06": -0.144}, {"member": "Hf0.5Zr0.5O2", "note": "Its record lists doubts.", "r²SCAN+rVV10": -0.153, "r²SCAN": -0.161, "PBEsol": -0.139, "LDA": -0.129, "one-shot HSE06": -0.187}], "agreement": {"margin": 0.03, "all methods": {"on_each_member's_sign": {"agree": 3, "disagree": 0}, "on_each_pair's_order": {"agree": 0, "disagree": 1, "too_close_to_tell": 2}}, "r²SCAN against r²SCAN+rVV10": {"on_each_member's_sign": {"agree": 3, "disagree": 0}, "on_each_pair's_order": {"agree": 1, "disagree": 0, "too_close_to_tell": 2}, "mean_difference": 0.006, "mean_absolute_difference_as_percent_of_the_mean_size": 6.7, "mean_absolute_difference_in_changes_between_members_as_percent_of_their_mean_size": 53.1}, "PBEsol against r²SCAN+rVV10": {"on_each_member's_sign": {"agree": 3, "disagree": 0}, "on_each_pair's_order": {"agree": 2, "disagree": 0, "too_close_to_tell": 1}, "mean_difference": 0.0107, "mean_absolute_difference_as_percent_of_the_mean_size": 6.3, "mean_absolute_difference_in_changes_between_members_as_percent_of_their_mean_size": 20.4}, "LDA against r²SCAN+rVV10": {"on_each_member's_sign": {"agree": 3, "disagree": 0}, "on_each_pair's_order": {"agree": 2, "disagree": 0, "too_close_to_tell": 1}, "mean_difference": 0.00167, "mean_absolute_difference_as_percent_of_the_mean_size": 8.5, "mean_absolute_difference_in_changes_between_members_as_percent_of_their_mean_size": 69.4}, "one-shot HSE06 against r²SCAN+rVV10": {"on_each_member's_sign": {"agree": 3, "disagree": 0}, "on_each_pair's_order": {"agree": 0, "disagree": 0, "too_close_to_tell": 3}, "mean_difference": 0.004, "mean_absolute_difference_as_percent_of_the_mean_size": 15.8, "mean_absolute_difference_in_changes_between_members_as_percent_of_their_mean_size": 146.9}}}, {"quantity": "the segregation energy from the second to the top layer, in eV for each atom of the first-named dopant", "methods_and_checks": ["Single points, in VASP unless another code is named, on r²SCAN+rVV10 structures that the learned potential PET-MAD searched, at 0 K with static nuclei. One-shot HSE06 is HSE06's energy and levels on r²SCAN+rVV10's orbitals, without self-consistency. Each member is in the lowest form that was found to keep its phase and its dopants' depth, and their sites in those needn't be alike. r²SCAN+rVV10's segregation energies, against 4 estimated from annealed surfaces (Y in ZrO2 and Al2O3, Ca in MgO and Mg in Al2O3): 143% off on average (our mark is 50%), and 3 are too large in size; 4 of 4 have the right sign. This missed our marks. Their trends across dopants, and the solution energies, are unchecked. A search with twice the effort, from another seed, found a lower form, by over 0.05 eV a cell, in 3 of 35 of the dopants' depths that keep their phase. The largest gain was 1.05 eV a cell, or 70% of their mean solution energy."], "members": [{"member": "HfO2", "note": "Its record lists doubts.", "r²SCAN+rVV10": -0.552, "r²SCAN": -0.537, "PBEsol": -0.517, "LDA": -0.552, "one-shot HSE06": -0.509}, {"member": "ZrO2", "note": "Its record lists doubts.", "r²SCAN+rVV10": -0.414, "r²SCAN": -0.401, "PBEsol": -0.421, "LDA": -0.479, "one-shot HSE06": -0.392}, {"member": "Hf0.5Zr0.5O2", "note": "Its record lists doubts.", "r²SCAN+rVV10": -0.547, "r²SCAN": -0.532, "PBEsol": -0.51, "LDA": -0.546, "one-shot HSE06": -0.497}], "agreement": {"margin": 0.03, "all methods": {"on_each_member's_sign": {"agree": 3, "disagree": 0}, "on_each_pair's_order": {"agree": 2, "disagree": 0, "too_close_to_tell": 1}}, "r²SCAN against r²SCAN+rVV10": {"on_each_member's_sign": {"agree": 3, "disagree": 0}, "on_each_pair's_order": {"agree": 2, "disagree": 0, "too_close_to_tell": 1}, "mean_difference": 0.0143, "mean_absolute_difference_as_percent_of_the_mean_size": 2.8, "mean_absolute_difference_in_changes_between_members_as_percent_of_their_mean_size": 1.4}, "PBEsol against r²SCAN+rVV10": {"on_each_member's_sign": {"agree": 3, "disagree": 0}, "on_each_pair's_order": {"agree": 2, "disagree": 0, "too_close_to_tell": 1}, "mean_difference": 0.0217, "mean_absolute_difference_as_percent_of_the_mean_size": 5.2, "mean_absolute_difference_in_changes_between_members_as_percent_of_their_mean_size": 31.9}, "LDA against r²SCAN+rVV10": {"on_each_member's_sign": {"agree": 3, "disagree": 0}, "on_each_pair's_order": {"agree": 2, "disagree": 0, "too_close_to_tell": 1}, "mean_difference": -0.0213, "mean_absolute_difference_as_percent_of_the_mean_size": 4.4, "mean_absolute_difference_in_changes_between_members_as_percent_of_their_mean_size": 47.8}, "one-shot HSE06 against r²SCAN+rVV10": {"on_each_member's_sign": {"agree": 3, "disagree": 0}, "on_each_pair's_order": {"agree": 2, "disagree": 0, "too_close_to_tell": 1}, "mean_difference": 0.0383, "mean_absolute_difference_as_percent_of_the_mean_size": 7.6, "mean_absolute_difference_in_changes_between_members_as_percent_of_their_mean_size": 20.3}}}, {"quantity": "the solution energy in the middle, against the dopants' and the host's own compounds, in eV for each atom of the first-named dopant", "methods_and_checks": ["Single points, in VASP unless another code is named, on r²SCAN+rVV10 structures that the learned potential PET-MAD searched, at 0 K with static nuclei. One-shot HSE06 is HSE06's energy and levels on r²SCAN+rVV10's orbitals, without self-consistency. Each member is in the lowest form that was found to keep its phase and its dopants' depth, and their sites in those needn't be alike. r²SCAN+rVV10's segregation energies, against 4 estimated from annealed surfaces (Y in ZrO2 and Al2O3, Ca in MgO and Mg in Al2O3): 143% off on average (our mark is 50%), and 3 are too large in size; 4 of 4 have the right sign. This missed our marks. Their trends across dopants, and the solution energies, are unchecked. A search with twice the effort, from another seed, found a lower form, by over 0.05 eV a cell, in 3 of 35 of the dopants' depths that keep their phase. The largest gain was 1.05 eV a cell, or 70% of their mean solution energy."], "members": [{"member": "HfO2", "note": "Its record lists doubts.", "r²SCAN+rVV10": 0.572, "r²SCAN": 0.511, "PBEsol": 0.58, "LDA": 0.682, "one-shot HSE06": 0.492}, {"member": "ZrO2", "note": "Its record lists doubts.", "r²SCAN+rVV10": 0.54, "r²SCAN": 0.483, "PBEsol": 0.571, "LDA": 0.682, "one-shot HSE06": 0.503}, {"member": "Hf0.5Zr0.5O2", "note": "Its record lists doubts.", "r²SCAN+rVV10": 0.527, "r²SCAN": 0.49, "PBEsol": 0.542, "LDA": 0.62, "one-shot HSE06": 0.522}], "agreement": {"margin": 0.03, "all methods": {"on_each_member's_sign": {"agree": 3, "disagree": 0}, "on_each_pair's_order": {"agree": 0, "disagree": 0, "too_close_to_tell": 3}}, "r²SCAN against r²SCAN+rVV10": {"on_each_member's_sign": {"agree": 3, "disagree": 0}, "on_each_pair's_order": {"agree": 0, "disagree": 0, "too_close_to_tell": 3}, "mean_difference": -0.0517, "mean_absolute_difference_as_percent_of_the_mean_size": 9.5, "mean_absolute_difference_in_changes_between_members_as_percent_of_their_mean_size": null}, "PBEsol against r²SCAN+rVV10": {"on_each_member's_sign": {"agree": 3, "disagree": 0}, "on_each_pair's_order": {"agree": 1, "disagree": 0, "too_close_to_tell": 2}, "mean_difference": 0.018, "mean_absolute_difference_as_percent_of_the_mean_size": 3.3, "mean_absolute_difference_in_changes_between_members_as_percent_of_their_mean_size": null}, "LDA against r²SCAN+rVV10": {"on_each_member's_sign": {"agree": 3, "disagree": 0}, "on_each_pair's_order": {"agree": 1, "disagree": 0, "too_close_to_tell": 2}, "mean_difference": 0.115, "mean_absolute_difference_as_percent_of_the_mean_size": 21.0, "mean_absolute_difference_in_changes_between_members_as_percent_of_their_mean_size": null}, "one-shot HSE06 against r²SCAN+rVV10": {"on_each_member's_sign": {"agree": 3, "disagree": 0}, "on_each_pair's_order": {"agree": 0, "disagree": 0, "too_close_to_tell": 3}, "mean_difference": -0.0407, "mean_absolute_difference_as_percent_of_the_mean_size": 7.4, "mean_absolute_difference_in_changes_between_members_as_percent_of_their_mean_size": null}}}, {"quantity": "the solution energy in the top layer, against the dopants' and the host's own compounds, in eV for each atom of the first-named dopant", "methods_and_checks": ["Single points, in VASP unless another code is named, on r²SCAN+rVV10 structures that the learned potential PET-MAD searched, at 0 K with static nuclei. One-shot HSE06 is HSE06's energy and levels on r²SCAN+rVV10's orbitals, without self-consistency. Each member is in the lowest form that was found to keep its phase and its dopants' depth, and their sites in those needn't be alike. r²SCAN+rVV10's segregation energies, against 4 estimated from annealed surfaces (Y in ZrO2 and Al2O3, Ca in MgO and Mg in Al2O3): 143% off on average (our mark is 50%), and 3 are too large in size; 4 of 4 have the right sign. This missed our marks. Their trends across dopants, and the solution energies, are unchecked. A search with twice the effort, from another seed, found a lower form, by over 0.05 eV a cell, in 3 of 35 of the dopants' depths that keep their phase. The largest gain was 1.05 eV a cell, or 70% of their mean solution energy."], "members": [{"member": "HfO2", "note": "Its record lists doubts.", "r²SCAN+rVV10": -0.18, "r²SCAN": -0.209, "PBEsol": -0.124, "LDA": -0.08, "one-shot HSE06": -0.18}, {"member": "ZrO2", "note": "Its record lists doubts.", "r²SCAN+rVV10": -0.026, "r²SCAN": -0.061, "PBEsol": 0.002, "LDA": 0.04, "one-shot HSE06": -0.034}, {"member": "Hf0.5Zr0.5O2", "note": "Its record lists doubts.", "r²SCAN+rVV10": -0.173, "r²SCAN": -0.204, "PBEsol": -0.107, "LDA": -0.054, "one-shot HSE06": -0.162}], "agreement": {"margin": 0.03, "all methods": {"on_each_member's_sign": {"agree": 2, "disagree": 1}, "on_each_pair's_order": {"agree": 2, "disagree": 0, "too_close_to_tell": 1}}, "r²SCAN against r²SCAN+rVV10": {"on_each_member's_sign": {"agree": 2, "disagree": 0, "too_close_to_tell": 1}, "on_each_pair's_order": {"agree": 2, "disagree": 0, "too_close_to_tell": 1}, "mean_difference": -0.0317, "mean_absolute_difference_as_percent_of_the_mean_size": 25.1, "mean_absolute_difference_in_changes_between_members_as_percent_of_their_mean_size": 3.9}, "PBEsol against r²SCAN+rVV10": {"on_each_member's_sign": {"agree": 2, "disagree": 0, "too_close_to_tell": 1}, "on_each_pair's_order": {"agree": 2, "disagree": 0, "too_close_to_tell": 1}, "mean_difference": 0.05, "mean_absolute_difference_as_percent_of_the_mean_size": 39.6, "mean_absolute_difference_in_changes_between_members_as_percent_of_their_mean_size": 24.7}, "LDA against r²SCAN+rVV10": {"on_each_member's_sign": {"agree": 2, "disagree": 0, "too_close_to_tell": 1}, "on_each_pair's_order": {"agree": 2, "disagree": 0, "too_close_to_tell": 1}, "mean_difference": 0.095, "mean_absolute_difference_as_percent_of_the_mean_size": 75.2, "mean_absolute_difference_in_changes_between_members_as_percent_of_their_mean_size": 34.4}, "one-shot HSE06 against r²SCAN+rVV10": {"on_each_member's_sign": {"agree": 2, "disagree": 0, "too_close_to_tell": 1}, "on_each_pair's_order": {"agree": 2, "disagree": 0, "too_close_to_tell": 1}, "mean_difference": 0.001, "mean_absolute_difference_as_percent_of_the_mean_size": 5.0, "mean_absolute_difference_in_changes_between_members_as_percent_of_their_mean_size": 12.3}}}, {"quantity": "the change in the top's vacuum level over the bottom's, with the dopants in the top layer, in eV", "methods_and_checks": ["Single points, in VASP unless another code is named, on r²SCAN+rVV10 structures that the learned potential PET-MAD searched, at 0 K with static nuclei. One-shot HSE06 is HSE06's energy and levels on r²SCAN+rVV10's orbitals, without self-consistency. Each member is in the lowest form that was found to keep its phase and its dopants' depth, and their sites in those needn't be alike. It hasn't been checked against measurements. A search with twice the effort, from another seed, found a lower form, by over 0.05 eV a cell, in 3 of 35 of the dopants' depths that keep their phase. The largest gain was 1.05 eV a cell, or 70% of their mean solution energy. A doped film often has several nearly tied forms, and which is lowest can change the vacuum's step by 1 eV, or as much as its whole size."], "members": [{"member": "HfO2", "note": "Its record lists doubts.", "r²SCAN+rVV10": -0.26, "r²SCAN": -0.26, "PBEsol": -0.25, "LDA": -0.24}, {"member": "ZrO2", "note": "Its record lists doubts.", "r²SCAN+rVV10": -0.28, "r²SCAN": -0.28, "PBEsol": -0.26, "LDA": -0.26}, {"member": "Hf0.5Zr0.5O2", "note": "Its record lists doubts.", "r²SCAN+rVV10": -0.25, "r²SCAN": -0.25, "PBEsol": -0.23, "LDA": -0.23}], "agreement": {"margin": 0.05, "all methods": {"on_each_member's_sign": {"agree": 3, "disagree": 0}, "on_each_pair's_order": {"agree": 0, "disagree": 0, "too_close_to_tell": 3}}, "r²SCAN against r²SCAN+rVV10": {"on_each_member's_sign": {"agree": 3, "disagree": 0}, "on_each_pair's_order": {"agree": 0, "disagree": 0, "too_close_to_tell": 3}, "mean_difference": 0.0, "mean_absolute_difference_as_percent_of_the_mean_size": 0.0, "mean_absolute_difference_in_changes_between_members_as_percent_of_their_mean_size": null}, "PBEsol against r²SCAN+rVV10": {"on_each_member's_sign": {"agree": 3, "disagree": 0}, "on_each_pair's_order": {"agree": 0, "disagree": 0, "too_close_to_tell": 3}, "mean_difference": 0.0167, "mean_absolute_difference_as_percent_of_the_mean_size": 6.3, "mean_absolute_difference_in_changes_between_members_as_percent_of_their_mean_size": null}, "LDA against r²SCAN+rVV10": {"on_each_member's_sign": {"agree": 3, "disagree": 0}, "on_each_pair's_order": {"agree": 0, "disagree": 0, "too_close_to_tell": 3}, "mean_difference": 0.02, "mean_absolute_difference_as_percent_of_the_mean_size": 7.6, "mean_absolute_difference_in_changes_between_members_as_percent_of_their_mean_size": null}}}]}